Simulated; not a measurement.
{"material": "amorphous SiO₂/largely crystalline HfO₂ with an oxide layer of Te, at 10.9×10¹⁴ cations/cm²", "family": "thinner and thicker dipole layers between amorphous silica and largely crystalline hafnia", "design": {"dopant": "Te", "codopant": null, "share": 50, "cations": 12}, "added_cations_1e14_per_cm2": {"Te": 10.88}, "method": "Learned potentials made this structure. NEP89 quenched the two films, and PET-MAD relaxed them, and then, with every mass set to 25 u, melted the middle of the stack at 5000 K, held it at 3200 K for 4.5 ps, cooled it to 1400 K in 9 ps and then to 100 K, and relaxed it. r²SCAN at 500 eV (PAW, Γ point, dipole correction) then relaxed it for up to 12 steps, towards 0.12 eV/Å. Atoms tagged 0 stayed where the potentials put them, and those tagged 2 moved as one body. The undoped stacks' and crystalline oxides' values were calculated beforehand in the DFT code, with the same PAW files. A threshold shift is the vacuum step of a blank, which is the same stack with a layer of HfO₂, less this stack's. The blank's layer has as many cations as this one. What HSE06 adds to the blank is taken from a blank with eight. No cell was tested for whether bonds still join the silica to the hafnia.", "check_against_measurements": "At this dose the method failed its check. With La, Al and Y, mean shifts from the blank were 0.37 V off, where predicting no shift gives 0.29, though the three came out in the measured order. From the stack with no layer, which wasn't the check's zero, they were 0.20 V off. The measured values were interpolated or scaled from other doses, and the other elements and quantities are unchecked at this one. No measured shift was compared for Te.", "limits": "There is no silicon channel, gate metal or fixed charge, and the layer was put at the interface by hand. The potentials have no explicit long-range electrostatics. PET-MAD's energies favour large dipoles more than r²SCAN's do, so it probably exaggerates differences between layers. The slab's free faces can set its gap. The melt's height is fixed by an assumed volume for each oxide, which the added thickness mostly repeats.", "note": "This is one small glass. Its step scatters from glass to glass by 0.6 to 1.2 V, depending on the layer, so only the mean of many is a prediction. A state's shares are as the DFT code divides it among the atoms, and another division would give other shares.", "zero_of_the_shifts": "The blank only adds HfO₂ to HfO₂, which should shift nothing, yet its vacuum step lies 0.41 ± 0.05 V from that of the stack with no layer, for an unknown cause. So the zero of these shifts is unsure by about that much, and those from the blank were mostly more negative than the measured ones.", "threshold_shift_of_all_cells_V": {"mean": -0.941, "standard_error": 0.08, "cells": 128, "mean_from_the_stack_with_no_layer": -0.531}, "r2SCAN": {"vacuum_step_hafnia_less_silica_eV": 1.412, "slab_gap_eV": 1.395, "highest_filled_state_shares": {"O": 0.72, "Si": 0.0, "Hf": 0.08, "Te": 0.2}, "lowest_empty_state_shares": {"O": 0.44, "Si": 0.01, "Hf": 0.02, "Te": 0.53}, "threshold_shift_V": -3.335, "largest_force_left_eV_per_angstrom": 0.872, "dopants": {"Te": {"effective_coordination_number": 3.32, "oxygen_bond_angstrom": 1.925, "share_of_its_oxygens_on_Si": 0.19, "share_of_its_oxygens_on_Hf": 0.73}}, "Si_O_Si_bridges": 44, "oxygens_on_one_Si": 8, "O_O_bonds": 0}, "structure_from_the_learned_potentials": {"cell_angstrom": [10.5, 10.5, 32.0], "elements": "O O O O O O Si O Si Si Si O O O O O Si Si Si O O O O O O Si Si Si O O O Si O O O O Si O O O O Si O O O O Si Si O O Si Si O O Si O O O O O Si Si Si Si O O O Si O O O Si O O Hf O O Hf Hf Hf O O O Hf O O O O Hf O O O Hf O O Hf O O O O Hf O Hf O O Hf O O O O O O Hf Hf Hf O Hf Hf O O O Hf Hf O Hf O O O Hf O Hf O O O O O O O O Hf Hf O O Hf O O O Te Te Te Te O O Te Te O Te Te O O O Te O Te O O O O Te O O O O O O O Te O O O", "tags": "010001100100101110101101100111011110100001101111011100001100000110101010222211121121122122122121222111221222211122111111122211121211212121222211111111111111111111111111111111111111", "positions_angstrom": [[2.609, 7.785, 8.367], [2.116, 0.502, 12.325], [5.663, 5.964, 8.584], [4.306, 8.141, 6.419], [8.296, 1.01, 6.255], [8.812, 8.509, 11.538], [9.844, 3.39, 12.072], [8.242, 5.737, 7.579], [5.286, 4.387, 8.518], [0.666, 5.29, 13.811], [10.488, 8.053, 6.533], [6.395, 3.799, 7.508], [4.924, 1.05, 10.331], [2.153, 3.563, 5.799], [5.33, 3.698, 9.996], [1.078, 1.956, 9.734], [2.251, 2.109, 12.453], [8.825, 5.439, 6.092], [1.302, 8.248, 9.156], [3.838, 4.085, 7.856], [7.221, 1.898, 14.597], [3.243, 2.747, 11.342], [0.274, 1.742, 6.089], [9.766, 3.608, 10.451], [6.599, 4.274, 16.937], [6.728, 1.001, 6.586], [0.624, 3.317, 6.333], [8.501, 6.958, 11.249], [7.663, 6.863, 9.892], [9.619, 0.351, 10.796], [6.477, 1.127, 8.213], [5.852, 0.175, 9.332], [1.606, 5.641, 12.516], [7.058, 10.008, 10.198], [5.666, 2.563, 12.365], [6.797, 8.0, 7.603], [0.611, 3.52, 9.487], [1.538, 8.068, 6.015], [9.853, 0.628, 8.283], [2.889, 5.972, 6.344], [6.051, 10.086, 6.162], [1.006, 6.009, 11.05], [9.893, 6.187, 11.1], [4.785, 4.361, 5.439], [0.43, 6.625, 14.667], [0.767, 2.683, 12.379], [8.303, 1.361, 13.524], [0.223, 0.572, 9.62], [9.567, 6.902, 5.795], [1.457, 4.805, 10.049], [8.297, 10.009, 11.245], [2.385, 3.191, 15.323], [9.976, 4.324, 5.763], [4.895, 9.647, 8.483], [7.15, 6.618, 8.396], [6.222, 2.207, 5.602], [8.564, 2.52, 12.447], [1.484, 7.468, 10.566], [7.487, 4.775, 5.33], [0.604, 3.731, 7.887], [3.409, 4.463, 6.322], [5.507, 8.925, 7.165], [6.265, 3.812, 5.888], [4.796, 2.533, 10.979], [8.409, 6.456, 16.492], [0.049, 7.833, 8.184], [6.514, 8.826, 18.823], [2.859, 7.511, 6.783], [2.944, 2.597, 13.864], [9.984, 9.557, 6.184], [7.812, 0.079, 12.685], [9.77, 0.587, 6.676], [8.851, 3.571, 24.656], [1.858, 8.822, 24.663], [7.101, 10.235, 25.142], [3.601, 1.176, 26.67], [7.078, 4.983, 23.032], [4.565, 8.717, 14.71], [2.264, 3.32, 22.55], [5.353, 2.323, 26.244], [5.639, 4.251, 14.44], [1.856, 8.178, 21.883], [3.606, 8.867, 26.622], [5.006, 5.393, 16.35], [7.844, 6.336, 19.337], [1.854, 6.1, 24.854], [7.104, 6.426, 26.666], [0.795, 4.75, 22.664], [7.102, 4.985, 25.14], [1.853, 3.572, 24.659], [5.888, 6.918, 17.391], [5.356, 3.569, 24.657], [3.602, 10.235, 25.145], [8.643, 3.677, 21.164], [8.852, 8.82, 24.66], [9.684, 6.272, 18.516], [0.104, 6.426, 26.668], [5.351, 0.848, 24.856], [7.103, 1.177, 26.666], [0.467, 10.308, 16.578], [8.03, 5.663, 21.331], [1.8, 1.958, 16.141], [8.852, 2.323, 26.241], [3.604, 3.618, 26.616], [3.626, 4.843, 22.996], [1.855, 7.571, 26.246], [1.853, 0.85, 24.855], [0.102, 1.178, 26.668], [3.605, 6.424, 26.666], [3.48, 10.18, 22.929], [8.17, 10.354, 17.912], [2.195, 6.157, 20.121], [0.103, 10.237, 25.144], [3.603, 4.985, 25.14], [8.317, 8.698, 22.404], [8.783, 9.526, 20.632], [7.371, 8.353, 16.926], [2.46, 8.245, 19.786], [6.576, 2.289, 22.272], [5.482, 0.118, 20.616], [1.399, 1.517, 22.184], [5.354, 7.572, 26.242], [1.853, 2.323, 26.244], [0.102, 8.868, 26.619], [5.28, 0.657, 22.468], [7.074, 10.23, 22.979], [4.137, 2.328, 22.51], [8.853, 0.847, 24.854], [0.686, 6.414, 21.651], [5.351, 8.82, 24.657], [5.796, 6.822, 19.5], [7.023, 7.514, 21.548], [5.354, 6.097, 24.851], [10.474, 9.897, 22.912], [7.1, 8.868, 26.616], [3.198, 10.048, 15.637], [7.103, 3.619, 26.618], [4.31, 7.911, 20.115], [0.1, 3.619, 26.615], [0.103, 4.987, 25.141], [8.854, 7.572, 26.245], [8.854, 6.099, 24.854], [9.317, 8.212, 17.828], [5.389, 4.093, 22.427], [9.828, 4.616, 13.156], [2.053, 10.194, 20.365], [4.242, 5.38, 18.442], [2.322, 0.264, 17.104], [5.388, 2.392, 14.265], [3.445, 9.576, 12.078], [5.723, 6.226, 12.868], [7.776, 1.47, 19.908], [0.293, 7.919, 19.715], [10.281, 9.786, 14.809], [9.801, 9.616, 19.043], [1.26, 9.822, 9.55], [1.704, 10.131, 22.214], [8.321, 4.58, 16.197], [5.919, 5.145, 20.754], [3.56, 3.932, 16.123], [10.058, 5.487, 20.297], [2.582, 4.627, 19.035], [9.416, 6.967, 22.344], [1.578, 7.486, 16.122], [2.94, 3.621, 20.558], [1.11, 6.234, 17.424], [1.255, 4.236, 14.874], [8.686, 9.073, 15.313], [8.368, 1.961, 21.692], [2.348, 8.805, 17.842], [6.014, 9.32, 15.841], [9.66, 1.068, 14.378], [4.625, 10.366, 13.347], [2.765, 8.462, 13.401], [3.389, 6.989, 15.743], [5.365, 8.062, 12.667], [6.481, 0.281, 18.958], [5.676, 6.697, 14.733], [9.423, 4.358, 17.686], [7.612, 6.312, 12.484]]}, "structure_after_r2SCAN": {"cell_angstrom": [10.5, 10.5, 32.0], "elements": "O O O O O O Si O Si Si Si O O O O O Si Si Si O O O O O O Si Si Si O O O Si O O O O Si O O O O Si O O O O Si Si O O Si Si O O Si O O O O O Si Si Si Si O O O Si O O O Si O O Hf O O Hf Hf Hf O O O Hf O O O O Hf O O O Hf O O Hf O O O O Hf O Hf O O Hf O O O O O O Hf Hf Hf O Hf Hf O O O Hf Hf O Hf O O O Hf O Hf O O O O O O O O Hf Hf O O Hf O O O Te Te Te Te O O Te Te O Te Te O O O Te O Te O O O O Te O O O O O O O Te O O O", "tags": "010001100100101110101101100111011110100001101111011100001100000110101010222211121121122122122121222111221222211122111111122211121211212121222211111111111111111111111111111111111111", "positions_angstrom": [[2.609, 7.785, 8.367], [2.129, 0.417, 12.164], [5.663, 5.964, 8.584], [4.306, 8.141, 6.419], [8.296, 1.01, 6.255], [8.742, 8.494, 11.565], [9.846, 3.379, 12.096], [8.242, 5.737, 7.579], [5.286, 4.387, 8.518], [0.687, 5.293, 13.87], [10.488, 8.053, 6.533], [6.395, 3.799, 7.508], [4.866, 1.055, 10.275], [2.153, 3.563, 5.799], [5.304, 3.69, 9.972], [1.055, 1.96, 9.711], [2.226, 2.006, 12.412], [8.825, 5.439, 6.092], [1.298, 8.249, 9.165], [3.838, 4.085, 7.856], [7.225, 1.886, 14.613], [3.212, 2.751, 11.334], [0.274, 1.742, 6.089], [9.734, 3.598, 10.458], [6.478, 4.338, 16.799], [6.728, 1.001, 6.586], [0.624, 3.317, 6.333], [8.412, 6.943, 11.304], [7.669, 6.864, 9.879], [9.603, 0.311, 10.782], [6.477, 1.127, 8.213], [5.838, 0.18, 9.339], [1.585, 5.673, 12.537], [7.042, 10.019, 10.2], [5.689, 2.503, 12.276], [6.797, 8.0, 7.603], [0.577, 3.526, 9.504], [1.538, 8.068, 6.015], [9.853, 0.628, 8.283], [2.889, 5.972, 6.344], [6.051, 10.086, 6.162], [0.936, 6.019, 11.096], [9.824, 6.188, 11.16], [4.785, 4.361, 5.439], [0.437, 6.59, 14.761], [0.756, 2.628, 12.323], [8.308, 1.355, 13.54], [0.218, 0.564, 9.631], [9.567, 6.902, 5.795], [1.39, 4.831, 10.061], [8.271, 9.999, 11.271], [2.555, 3.217, 15.232], [9.976, 4.324, 5.763], [4.895, 9.647, 8.483], [7.15, 6.618, 8.396], [6.222, 2.207, 5.602], [8.561, 2.513, 12.455], [1.425, 7.462, 10.561], [7.487, 4.775, 5.33], [0.604, 3.731, 7.887], [3.409, 4.463, 6.322], [5.507, 8.925, 7.165], [6.265, 3.812, 5.888], [4.757, 2.525, 10.956], [8.198, 6.601, 16.463], [0.049, 7.833, 8.184], [6.497, 9.044, 19.003], [2.859, 7.511, 6.783], [2.888, 2.365, 13.843], [9.984, 9.557, 6.184], [7.779, 0.094, 12.686], [9.77, 0.587, 6.676], [8.918, 3.558, 24.823], [1.925, 8.809, 24.83], [7.168, 10.222, 25.308], [3.668, 1.163, 26.837], [7.136, 5.039, 23.183], [4.534, 8.769, 14.873], [2.278, 3.373, 22.71], [5.42, 2.31, 26.411], [6.351, 4.441, 14.009], [1.882, 7.949, 21.963], [3.674, 8.854, 26.788], [4.897, 5.651, 16.735], [7.85, 6.448, 19.493], [1.921, 6.087, 25.02], [7.171, 6.413, 26.832], [0.788, 4.777, 22.884], [7.17, 4.972, 25.306], [1.921, 3.559, 24.825], [5.838, 7.031, 17.726], [5.423, 3.556, 24.824], [3.669, 10.222, 25.311], [8.657, 3.722, 21.32], [8.92, 8.806, 24.826], [9.65, 6.324, 18.67], [0.171, 6.413, 26.834], [5.418, 0.835, 25.022], [7.17, 1.164, 26.832], [0.438, 10.66, 16.568], [8.056, 5.655, 21.484], [2.221, 2.188, 16.45], [8.919, 2.31, 26.408], [3.671, 3.604, 26.782], [3.663, 4.894, 23.154], [1.922, 7.558, 26.412], [1.92, 0.836, 25.022], [0.169, 1.164, 26.835], [3.672, 6.411, 26.833], [3.782, 10.244, 23.194], [8.219, 10.431, 18.087], [2.125, 6.144, 20.147], [0.17, 10.223, 25.31], [3.67, 4.972, 25.306], [8.472, 8.816, 22.633], [8.68, 9.362, 20.659], [7.328, 8.462, 17.154], [2.35, 8.306, 20.061], [6.671, 2.398, 22.522], [5.539, 0.25, 20.772], [1.217, 1.74, 22.264], [5.421, 7.559, 26.408], [1.92, 2.309, 26.41], [0.169, 8.855, 26.786], [5.326, 0.721, 22.676], [7.168, 10.272, 23.132], [4.165, 2.425, 22.57], [8.92, 0.834, 25.02], [0.685, 6.396, 21.796], [5.418, 8.807, 24.823], [5.934, 7.179, 20.023], [6.961, 7.588, 21.708], [5.421, 6.084, 25.018], [10.182, 10.036, 22.872], [7.168, 8.855, 26.782], [3.175, 10.089, 15.818], [7.17, 3.606, 26.784], [4.224, 8.026, 20.119], [0.167, 3.606, 26.781], [0.17, 4.974, 25.307], [8.921, 7.559, 26.411], [8.921, 6.086, 25.02], [9.334, 8.267, 17.892], [5.417, 4.155, 22.598], [9.862, 4.593, 13.183], [1.828, 10.223, 20.5], [3.891, 5.08, 18.369], [2.267, 0.298, 17.271], [5.563, 2.729, 14.205], [3.543, 9.506, 12.18], [5.607, 6.232, 13.007], [8.006, 1.416, 20.256], [0.221, 7.9, 19.814], [10.239, 9.804, 14.953], [9.79, 9.636, 19.198], [1.262, 9.827, 9.505], [1.604, 10.363, 22.43], [8.237, 4.749, 16.196], [5.917, 5.25, 20.908], [3.891, 4.107, 15.526], [10.076, 5.457, 20.367], [2.24, 4.55, 19.151], [9.379, 6.964, 22.436], [1.484, 7.575, 16.307], [2.772, 3.626, 20.654], [1.015, 6.232, 17.478], [1.32, 4.172, 14.838], [8.592, 9.264, 15.475], [8.461, 2.064, 22.044], [2.081, 8.824, 17.927], [5.959, 9.335, 16.011], [9.687, 1.058, 14.338], [4.56, 10.414, 13.472], [2.746, 8.484, 13.505], [3.306, 7.153, 15.985], [5.369, 8.127, 12.805], [6.602, 0.491, 19.223], [5.458, 6.741, 14.844], [9.242, 4.482, 17.726], [7.48, 6.298, 12.484]]}, "run_times": ["melt and quench of 2 cells with the learned potential PET-MAD, 64 runs (180 atoms): 2,871 to 10,060 s each on 4 vCPUs (AMD EPYC, Intel Xeon).", "r²SCAN relaxation, 128 runs (180 atoms): 181 to 1,734 s each on 16 vCPUs (AMD EPYC, Intel Xeon).", "HSE06 single point, 4 runs (180 atoms): 1,315 to 2,470 s each on 16 vCPUs (Intel Xeon)."]}